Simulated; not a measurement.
{"formula": "MnSbO4", "space_group": "Cmmm", "property": "orbital make-up of the electronic states", "method": {"name": "r²SCAN+U (U = 1.7 eV on Mn), with Löwdin's projections of the states", "program": "our DFT code", "known_error": "In our tests on eleven compounds of Cr to Ni, VASP's U, which acts on other orbitals than our DFT code's, gave the d states 1 to 9 points more of the valence edge, in one made the lowest empty state another band's, and moved the d states' centre up by up to 0.4 eV and the anion's p down by up to 0.6 in the five where those were compared, while another choice of orbitals often changes a share by 10 to 60% of itself."}, "notes": ["Our DFT code projects the states on free atoms' orbitals, made orthogonal by Löwdin's method, and our own script averages over energy, so counts and shares are approximate.", "A shell's centre is the mean energy of the middle 80% of its filled states, over all its element's atoms, and its marks are the means around their 10% and 90% points. Its count includes its share of the bonds, so a formally empty shell has one too.", "What a shell has below the lowest energy that is counted, as in the 2s bands of N, O and F, is left out, so its count can be short.", "Energies are from the valence-band top, and states are counted down to −12 eV, or −17 for Sb 5s. A shell may have gaps between its marks, so its centre is a mean and needn't be a level. Weight in a distant band can pull a mark far out, and the centre too.", "The U lowers the filled states of the shell that it acts on and raises the empty ones, so these figures depend on its size.", "The shares of the highest filled and the lowest empty state are means over any states that are degenerate with them. Those within 0.3 eV can differ, since a flatter band nearby can outweigh that state.", "The rest of the states lies in shells that aren't named, such as most elements' outer s, or in no orbital, as between the atoms. Most metals' empty p shells aren't projected on, so their neighbours' counts and shares take in part of that weight.", "These states are calculated without spin–orbit coupling, which would split Sb 5p.", "The remaining notes are on the crystal's structure and ground state.", "In our tests on oxides, the gap in r²SCAN with a U missed measured ones by 0.5 eV on average, and was about as often too wide as too narrow.", "r²SCAN+U can choose the wrong magnetic order, or give one to a crystal that really has none."], "caution": "The crystal's structure or ground state is in some doubt; see the notes after the results.", "structure": {"cell": {"a": 6.445, "b": 7.066, "c": 3.001}, "sites": [["Mn", "2a", 0, 0, 0], ["Sb", "2c", 0.5, 0, 0.5], ["O", "4h", 0.1906, 0, 0.5], ["O", "4i", 0, 0.3164, 0]], "relaxed_in": "r²SCAN+U (U = 1.7 eV on Mn)", "starting_structure": "a calculated one from the Alexandria database"}, "values": {"filled_shells": {"Mn 3d": {"electrons_per_atom": 4.9, "centre_eV": -3.37, "lower_mark_eV": -5.5, "upper_mark_eV": -0.7}, "Sb 5s": {"electrons_per_atom": 0.7, "centre_eV": -8.8, "lower_mark_eV": -9.6, "upper_mark_eV": -6.5}, "Sb 5p": {"electrons_per_atom": 1.0, "centre_eV": -5.34, "lower_mark_eV": -6.5, "upper_mark_eV": -3.2}, "O 2p": {"electrons_per_atom": 5.1, "centre_eV": -3.27, "lower_mark_eV": -6.5, "upper_mark_eV": -1.2}}, "shares_within_0.3_eV_of_the_valence_band_top_percent": {"O 2p": 48, "Mn 3d": 45, "Sb 5p": 1, "the rest": 6}, "shares_within_0.3_eV_of_the_conduction_band_bottom_percent": {"Mn 3d": 55, "O 2p": 34, "Sb 5s": 1, "Sb 5p": 1, "the rest": 7}, "shares_of_the_highest_filled_state_percent": {"O 2p": 48, "Mn 3d": 46, "Sb 5s": 1, "the rest": 5}, "shares_of_the_lowest_empty_state_percent": {"Mn 3d": 55, "O 2p": 35, "Sb 5p": 2, "Sb 5s": 1, "the rest": 7}}, "ground_state": {"method": "r²SCAN+U", "program": "our DFT code", "energy_above_hull_meV_per_atom": 0, "magnetic_order": "antiferromagnetic"}, "notes_on_the_results": {"notes": ["The remaining notes are on the crystal's structure and ground state.", "The electrons with a U may settle in several states, and this is the lowest that a search found in this cell."]}, "run_times": {"this_property": ["Our DFT code, r²SCAN+U single point with density of states (12 atoms, 150 k-points, 1,452-point k-mesh for the density of states, spin-polarised): 49 s on 16 vCPUs (AMD EPYC)."]}}